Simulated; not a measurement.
{"formula": "MgMo3Se4", "space_group": "P-1", "property": "orbital make-up of the electronic states", "method": {"name": "r²SCAN, with Löwdin's projections of the states", "program": "our DFT code", "known_error": "In our tests on 61 crystals, our DFT code and VASP agreed within 0.05 eV on a centre and 1 point on a share nine times in ten, but another choice of orbitals often changes a share by 10 to 60% of itself, and typically moves a centre by 0.1 eV, or by 0.3 for an early metal's d and 0.7 for a metal's p."}, "notes": ["Our DFT code projects the states on free atoms' orbitals, made orthogonal by Löwdin's method, and our own script averages over energy, so counts and shares are approximate.", "A shell's centre is the mean energy of the middle 80% of its filled states, over all its element's atoms, and its marks are the means around their 10% and 90% points. Its count includes its share of the bonds, so a formally empty shell has one too.", "Energies are from the valence-band top, and states are counted down to −17 eV. A shell may have gaps between its marks, so its centre is a mean and needn't be a level. Weight in a distant band can pull a mark far out, and the centre too.", "The shares of the highest filled and the lowest empty state are means over any states that are degenerate with them. Those within 0.3 eV can differ, since a flatter band nearby can outweigh that state.", "The rest of the states lies in shells that aren't named, such as most elements' outer s, or in no orbital, as between the atoms. Most metals' empty p shells aren't projected on, so their neighbours' counts and shares take in part of that weight.", "These states are calculated without spin–orbit coupling, which would split Se 4p.", "The remaining notes are on the crystal's structure and ground state.", "The gap in r²SCAN is typically 20 to 30% too narrow, by our tests."], "values": {"filled_shells": {"Mo 4d": {"electrons_per_atom": 5.2, "centre_eV": -2.44, "lower_mark_eV": -5.9, "upper_mark_eV": -0.6}, "Se 4p": {"electrons_per_atom": 4.6, "centre_eV": -3.52, "lower_mark_eV": -5.6, "upper_mark_eV": -1.3}}, "shares_within_0.3_eV_of_the_valence_band_top_percent": {"Mo 4d": 62, "Se 4p": 32, "the rest": 5}, "shares_within_0.3_eV_of_the_conduction_band_bottom_percent": {"Mo 4d": 77, "Se 4p": 11, "the rest": 12}, "shares_of_the_highest_filled_state_percent": {"Mo 4d": 65, "Se 4p": 31, "the rest": 4}, "shares_of_the_lowest_empty_state_percent": {"Mo 4d": 77, "Se 4p": 12, "the rest": 11}}, "structure": {"cell": {"a": 6.933, "b": 7.013, "c": 6.989, "alpha": 83.28, "beta": 91.98, "gamma": 82.85}, "sites": [["Mg", "1a", 0, 0, 0], ["Mg", "1f", 0.5, 0, 0.5], ["Mo", "2i", 0.043, 0.7526, 0.4156], ["Mo", "2i", 0.0779, 0.5317, 0.7541], ["Mo", "2i", 0.2551, 0.4176, 0.4508], ["Se", "2i", 0.1447, 0.1236, 0.2962], ["Se", "2i", 0.2168, 0.632, 0.1136], ["Se", "2i", 0.2872, 0.1921, 0.786], ["Se", "2i", 0.37, 0.6906, 0.6315]], "relaxed_in": "r²SCAN", "starting_structure": "a calculated one from the Alexandria database"}, "ground_state": {"method": "r²SCAN", "program": "our DFT code", "energy_above_hull_meV_per_atom": 0, "magnetic_order": "none"}, "notes_on_the_results": {"notes": ["The remaining notes are on the crystal's structure and ground state.", "The crystal's relaxation began in space group P-1 with 32 atoms in the primitive cell, and ended within 0.03 Å of a smaller cell in that group."]}, "run_times": {"this_property": ["Our DFT code, r²SCAN single point with density of states (16 atoms, 4×4×4 k-mesh, 8×8×8 k-mesh for the density of states): 51 s on 16 vCPUs (AMD EPYC)."]}}